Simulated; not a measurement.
{"formula": "VMnNi6", "space_group": "P4/mmm", "property": "magnetocrystalline anisotropy and orbital moments", "method": {"name": "r²SCAN with spin–orbit coupling, in the projected form, by second variation, summed by tetrahedra", "program": "dft", "known_error": "On 20 ferromagnetic metals in our tests, given their measured structures and orders, it had the measured easy direction for 16 and the anisotropy constant within a factor of two for 10, but another order can reverse its sign. r²SCAN has no unique form for spins that can tilt. On 60 random magnets with small cells, in the DFT code but with smearing, older PAW data and coarser k-meshes, the spin–orbit part in its multicollinear form, which we trust less, differed from the projected form's by a median of 21%, and had the other sign for 6. In the projected form, second variation came within 10% of self-consistent runs for 56 of the 58 of those that had both."}, "notes": ["The anisotropy field is 2K/M, the magnetic hardness is √(K/μ₀M²), and the bound on the energy product is for a coercivity as large as that field.", "The anisotropy is for 0 K, and includes the dipolar energy. We haven't tested the orbital moments against measurements.", "An element's sites are numbered as they come in the structure.", "The remaining notes are on the crystal's structure and ground state.", "r²SCAN can give a metal moments that are too large, or that the real one lacks, and can choose the wrong order."], "values": {"anisotropy_constant_MJ_per_m3": 0.18, "anisotropy_energy_meV_per_magnetic_atom": 0.051, "easy_axis": "c", "direction_is_clear_of_the_k_point_error": true, "anisotropy_field_T": 0.67, "magnetic_hardness_parameter": 0.7, "bound_on_the_energy_product_kJ_per_m3": 95, "spin_magnetisation_T": 0.69, "orbital_moments_μB": {"spins along c": {"V": -0.003, "Mn": 0.014, "Ni1": 0.005, "Ni2": 0.025, "Ni3": 0.014}, "spins along a": {"V": -0.002, "Mn": 0.015, "Ni1": 0.004, "Ni2": 0.03, "Ni3": 0.012}}}, "structure": {"cell": {"a": 3.535, "c": 7.057}, "sites": [["V", "1a", 0, 0, 0], ["Mn", "1b", 0, 0, 0.5], ["Ni", "1c", 0.5, 0.5, 0], ["Ni", "1d", 0.5, 0.5, 0.5], ["Ni", "4i", 0, 0.5, 0.2426]], "relaxed_in": "r²SCAN", "starting_structure": "a calculated one from the Alexandria database"}, "ground_state": {"method": "r²SCAN", "program": "dft", "energy_above_hull_meV_per_atom": 10, "magnetic_order": "ferromagnetic"}, "notes_on_the_results": {"notes": ["Spin–orbit coupling is added to the collinear state by second variation. In r²SCAN the spin moments within atomic spheres are V −0.16, Mn 3.72, Ni1 0.11, Ni2 0.56, Ni3 0.29 μB. The magnetic atoms are taken to be those of Mn and Ni2.", "The easy axis is c. Spins at right angles to it, along a, cost 0.051 meV per magnetic atom more, so K = 0.185 MJ/m³, to within about 0.051 from the k-points and how they are summed.", "In meV per magnetic atom, the energy along a less that along c is made of +0.070 from spin–orbit coupling in second variation with smearing, +0.028 from removing the smearing and −0.048 from the dipolar fields between the atoms (without a sample's shape). Half the change in each element's spin–orbit energy is V −0.009, Mn +0.022, Ni +0.056. That splits what two elements cause together equally between them, and would add up to the first part if second order were exact.", "Orbital moments are means over a site's atoms, projected on orthogonalised (Löwdin) atomic orbitals, in second variation, and positive where parallel to the atom's spin.", "The dipolar part is summed over the spin density of the run without spin–orbit coupling. It leaves out each atom's field on itself, taking an atom to be all the points that lie nearest to it. With touching spheres as the atoms, it would be −0.047 meV per magnetic atom, in place of −0.048.", "In its projected form, r²SCAN sees the spin density only along the direction that is being tested, so a tilt of the spins away from that direction has no exchange field.", "The finest k-mesh has 3,456 points. The directions' energies are summed on it by tetrahedra, which have no smearing but converge more slowly with the k-mesh. The density, the spin and orbital moments and the elements' shares have a Gaussian smearing of 0.1 eV. The PAW data and the cutoff, of 528 eV, are the defaults of the DFT code."]}, "run_times": {"this_property": ["r²SCAN single point (8 atoms, 432 k-points, spin-polarised): 16 s on 4 vCPUs (Intel Xeon).", "NumPy and SciPy, dipolar sum over the spin density: 3 s on 4 vCPUs (Intel Xeon).", "r²SCAN single point with force-theorem magnetic anisotropy, continued from the converged state (8 atoms, 432 k-points, 3,456-point k-mesh for the non-self-consistent bands, spin-polarised): 2.4 min on 4 vCPUs (Intel Xeon).", "Together these used 11 vCPU-minutes."]}}